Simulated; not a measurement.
{"formula": "CsSmS2", "space_group": "R-3m", "property": "orbital make-up of the electronic states", "method": {"name": "r²SCAN+rVV10, with Löwdin's projections of the states", "program": "our DFT code", "known_error": "In our tests on 61 crystals, our DFT code and VASP agreed within 0.05 eV on a centre and 1 point on a share nine times in ten, but another choice of orbitals often changes a share by 10 to 60% of itself, and typically moves a centre by 0.1 eV, or by 0.3 for an early metal's d and 0.7 for a metal's p."}, "notes": ["Our DFT code projects the states on free atoms' orbitals, made orthogonal by Löwdin's method, and our own script averages over energy, so counts and shares are approximate.", "A shell's centre is the mean energy of the middle 80% of its filled states, over all its element's atoms, and its marks are the means around their 10% and 90% points. Its count includes its share of the bonds, so a formally empty shell has one too.", "Energies are from the valence-band top, and states are counted down to −17 eV. A shell may have gaps between its marks, so its centre is a mean and needn't be a level. Weight in a distant band can pull a mark far out, and the centre too.", "The shares of the highest filled and the lowest empty state are means over any states that are degenerate with them. Those within 0.3 eV can differ, since a flatter band nearby can outweigh that state.", "The rest of the states lies in shells that aren't named, such as most elements' outer s, or in no orbital, as between the atoms. Most metals' empty p shells aren't projected on, so their neighbours' counts and shares take in part of that weight.", "The empty d shell of Cs isn't projected on, so the other atoms' shares take in part of that weight.", "The d shell of Sm is wide enough to take in part of the neighbours' states, so its weight in the filled states can be too high.", "These states are calculated without spin–orbit coupling, which would split Cs 5p.", "The remaining notes are on the crystal's structure and ground state.", "Sm is calculated as trivalent, with its 4f electrons held in the core, so their moment and levels are left out. Its PAW file is pslibrary's, regenerated with an added f projector that was set by agreement with VASP.", "Sm's empty 4f level may really lie below the conduction band, and narrow the gap.", "The gap in r²SCAN+rVV10 is usually too narrow, unless a real 4f level lies inside it."], "structure": {"cell": {"a": 4.146, "c": 24.129}, "sites": [["Cs", "3a", 0, 0, 0], ["Sm", "3b", 0, 0, 0.5], ["S", "6c", 0, 0, 0.2288]], "relaxed_in": "r²SCAN+rVV10", "starting_structure": "a calculated one from the Materials Project"}, "values": {"filled_shells": {"Cs 5p": {"electrons_per_atom": 6.0, "centre_eV": -7.85, "lower_mark_eV": -8.4, "upper_mark_eV": -7.6}, "Sm 5d": {"electrons_per_atom": 1.8, "centre_eV": null, "lower_mark_eV": null, "upper_mark_eV": -1.0}, "S 3p": {"electrons_per_atom": 4.9, "centre_eV": -1.26, "lower_mark_eV": -2.2, "upper_mark_eV": -0.4}}, "shares_within_0.3_eV_of_the_valence_band_top_percent": {"S 3p": 94, "Sm 5d": 2, "the rest": 4}, "shares_within_0.3_eV_of_the_conduction_band_bottom_percent": {"Sm 5d": 63, "S 3p": 7, "the rest": 30}, "shares_of_the_highest_filled_state_percent": {"S 3p": 98, "the rest": 2}, "shares_of_the_lowest_empty_state_percent": {"Sm 5d": 63, "S 3p": 5, "the rest": 32}}, "ground_state": {"method": "r²SCAN+rVV10", "program": "our DFT code", "energy_above_hull_meV_per_atom": 0, "magnetic_order_without_4f_moments": "none"}, "notes_on_the_results": {"notes": ["Part of Sm 5d lies far down, among the s bands, which pull its lower mark down to −10.8 eV, and can pull its centre too, which comes out at −2.56 eV, so neither is given as a value.", "The highest energy at which Cs 5p holds most of the states is −7.43 eV, and the next band begins 4.60 eV above that."]}, "run_times": {"this_property": ["Our DFT code, r²SCAN+rVV10 single point with density of states (4 atoms, 7×7×7 k-mesh, 16×16×16 k-mesh for the density of states): 10 s on 16 vCPUs (AMD EPYC)."]}}